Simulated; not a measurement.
{"formula": "HgZnSeS", "space_group": "R3m", "property": "spin–orbit splittings at the band edges", "method": {"name": "r²SCAN with spin–orbit coupling", "program": "dft", "known_error": "In our tests on 11 semiconductors with no atom heavier than tellurium, r²SCAN's split-off energies were typically 5% under the measured ones (in Carrier and Wei, arXiv:cond-mat/0403409), while its gaps are usually too narrow, and its spin splittings have had only one test against measurement (Sakano et al., arXiv:1205.3005)."}, "notes": ["The bands, and so the gap, were made self-consistent with spin–orbit coupling, with no atom moved.", "The remaining notes are on the crystal's structure and ground state.", "Without spin–orbit coupling, a narrow gap in r²SCAN+rVV10 of a compound of Sb, Te, Hg or Tl can be too wide as well as too narrow."], "caution": "Some of these results are doubtful; see the notes after them.", "structure": {"cell": {"a": 4.069, "c": 20.016}, "sites": [["Hg", "3a", 0, 0, 0], ["Zn", "3a", 0, 0, 0.4971], ["Se", "3a", 0, 0, 0.8687], ["S", "3a", 0, 0, 0.3819]], "relaxed_in": "r²SCAN+rVV10", "starting_structure": "a calculated one from the Alexandria database"}, "values": {"r²SCAN_gap_without_the_coupling_eV": 0.65, "r²SCAN_gap_with_the_coupling_eV": 0.61, "valence_top_at": "Γ", "conduction_bottom_at": "Γ", "valence_spin_splitting_meV": 11, "valence_spin_splitting_coefficient_α_eV_Å": 0.14, "conduction_spin_splitting_meV": 0, "conduction_spin_splitting_coefficient_α_eV_Å": 0.23}, "ground_state": {"method": "r²SCAN+rVV10", "program": "dft", "energy_above_hull_meV_per_atom": 84, "magnetic_order": "none"}, "notes_on_the_results": {"notes": ["r²SCAN's gap with the coupling, 0.61 eV, is well under HSE06's with spin–orbit coupling, 1.18, which can make the spin splittings many times too large.", "Without the coupling, the valence edge at Γ has three levels within 145 meV. With it, the second pair of levels there lies 34 meV lower than the first, and the third 203 meV lower. The closest fit to one threefold level has a split-off energy of 114 meV. That doesn't count as a value, since the fit misses one of the levels by 12 meV.", "Without the coupling, the conduction edge isn't a threefold level that lies clear of the other bands, so it gets no split-off energy.", "Spins at the valence edge: the band's two branches lie 11 meV apart. The edge lies 0.039 Å⁻¹ from Γ, where time reversal makes them meet, and under 1 meV higher than the band there. Near Γ they part by 2αk, with a linear coefficient α of 0.14 eV Å along [0 0 1] and next to nothing across it. The two branches carry next to no spin.", "Spins at the conduction edge: the band's two branches lie within 1 meV of each other. Near Γ they part by 2αk, with a linear coefficient α of 0.23 eV Å across [0 0 1] and next to nothing along it. The spins circle round the point at right angles to k, in Rashba's pattern. Their component along any one axis makes up at most 50% of their squared length, with each direction of k weighted by its splitting squared. By the same measure, Rashba's pattern makes up 100%."]}, "run_times": {"this_property": ["r²SCAN single point, 2 runs (4 atoms): 4 s (108 k-points) and 5 s (500 k-points) on 4 vCPUs.", "r²SCAN single point with band energies, 2 runs (4 atoms, 256 k-points): 4 s (bands at 3 k-points) and 31 s (bands at 150 k-points) on 4 vCPUs (AMD EPYC).", "r²SCAN+SOC single point with band energies (4 atoms, 196 k-points, with a search for the band edges over many further k-points): 7 s on 16 vCPUs (AMD EPYC).", "Together these used 4.8 vCPU-minutes."]}}